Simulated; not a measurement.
{"material": "TiN(001) on NbC(001) (rock salt structure)", "family": "metal films on conducting carbides and nitrides", "design": {"metal": "TiN(001)", "substrate": "NbC(001)"}, "interface": "TiN(001) on NbC(001) (rock salt structure)", "metal_structure": "rock salt", "model": "A clean film on a clean face, at 0 K. It is strained to a common cell with at least six of its atoms to a layer, and never to a smaller one or a multiple of that, even where the two lattices match, so it usually meets the face at many different sites. The work of adhesion is the work to part them, or twice the metal's surface energy if that is less. The contact angle follows from it by the Young–Dupré equation.", "method": "r²SCAN+rVV10 with PAW at 450 eV, in the DFT code. The learned potential PET-MAD searched for the face's reconstruction and the film's placing, and DFT relaxed the lowest that it found, with the ceramic's lower half held and the film's outer layers rigid. There is no dipole correction. Each material's crystal and surface energy, and an insulator's band edges, were calculated once beforehand, and aren't among this design's timed runs.", "check_against_measurements": {"summary": "The work of adhesion was compared with published wetting, mostly read at second hand (Samsonov 1980, Xiao 1996, Nicholas 1998, Frage 2002, and others). Nearly all is of liquid drops, whose works were divided by 0.78, the median ratio of the liquids' measured tensions to the calculated surface energies. Only six pairs on these crystals were scored, too few for a verdict. Changes between Ag, Cu, Co and Ni on TiN were 0.89 J/m² off, against 1.68 for predicting none. The one change of substrate was 2.7 J/m² off, against a single doubtful angle for Co on ZrN, so the least change is supported only for a change of metal. On TiN and TiC, Ag, Cu, Co and Sn came out 0.5 to 1.2 J/m² too high. Pairs that reacted in the laboratory or were disputed were left out, though some are allowed here, such as Co on TiC. The angle was not scored, and the height is unchecked. Those six are all on the rock salt structure. Two that were found later, Cu on Mo₂C and Ag on Ti₂SnC, were missed by 0.1 and 0.2 J/m². The second was calculated to wet fully, so its value is just twice silver's surface energy. The other structures are unchecked, as are films of Sb, Bi and compounds.", "properties": {"work of adhesion": {"bar": "missed, with an error in a change of 1.30 J/m² where at most 0.45 was allowed, on 4 independent changes where 8 were needed", "least_change_taken_as_resolved": "1.5 J/m²"}}}, "warnings": ["The film is perfectly ordered, and none of its elements is let gather at a face. Its contact angle is only formal."], "work_of_adhesion_J_per_m2": 1.29, "work_to_part_J_per_m2": 1.29, "work_to_part_before_sides_relax_J_per_m2": 1.9, "work_to_part_by_PET_MAD_J_per_m2": 0.5, "given_back_as_sides_relax_J_per_m2": {"film": 0.48, "ceramic": 0.13}, "contact_angle_degrees": 106, "metal_surface_energy_J_per_m2": 1.78, "ceramic_surface_energy_mean_of_both_faces_J_per_m2": 1.97, "first_layer_above_highest_ceramic_atom_angstrom": 2.48, "first_layer_to_nearest_ceramic_atom": {"N–Nb": {"least_angstrom": 2.58, "mean_angstrom": 3.08, "film_atoms": 9, "film_atoms_near_the_least": 4, "near_means_within_angstrom": 0.35}, "N–C": {"least_angstrom": 2.79, "mean_angstrom": 2.93, "film_atoms": 9, "film_atoms_near_the_least": 9, "near_means_within_angstrom": 0.35}, "Ti–Nb": {"least_angstrom": 2.96, "mean_angstrom": 3.09, "film_atoms": 9, "film_atoms_near_the_least": 9, "near_means_within_angstrom": 0.35}, "Ti–C": {"least_angstrom": 2.16, "mean_angstrom": 2.84, "film_atoms": 9, "film_atoms_near_the_least": 1, "near_means_within_angstrom": 0.35}}, "in_the_top_angstrom_of_a_cell_of_the_bare_face": "1 C and 1 Nb", "area_angstrom2": 80.1, "film_principal_strains": [-0.0014, -0.0014], "angle_as_laid_between_film_shortest_in_plane_bond_and_face_shortest_repeat_degrees": 0.0, "k_mesh": [3, 3, 1], "structure_relaxed_by_PET_MAD": {"cell_angstrom": [[6.329, 6.329, 0.0], [-6.329, 6.329, 0.0], [0.0, 0.0, 27.01]], "elements": ["Nb", "Nb", "Nb", "Nb", "Nb", "Nb", "Nb", "Nb", "C", "C", "C", "C", "C", "C", "C", "C", "Nb", "Nb", "Nb", "Nb", "Nb", "Nb", "Nb", "Nb", "C", "C", "C", "C", "C", "C", "C", "C", "Nb", "Nb", "Nb", "Nb", "Nb", "Nb", "Nb", "Nb", "C", "C", "C", "C", "C", "C", "C", "C", "Nb", "Nb", "Nb", "Nb", "Nb", "Nb", "Nb", "Nb", "C", "C", "C", "C", "C", "C", "C", "C", "Ti", "Ti", "Ti", "Ti", "Ti", "Ti", "Ti", "Ti", "Ti", "N", "N", "N", "N", "N", "N", "N", "N", "N", "Ti", "Ti", "Ti", "Ti", "Ti", "Ti", "Ti", "Ti", "Ti", "N", "N", "N", "N", "N", "N", "N", "N", "N", "Ti", "Ti", "Ti", "Ti", "Ti", "Ti", "Ti", "Ti", "Ti", "N", "N", "N", "N", "N", "N", "N", "N", "N", "Ti", "Ti", "Ti", "Ti", "Ti", "Ti", "Ti", "Ti", "Ti", "N", "N", "N", "N", "N", "N", "N", "N", "N"], "positions_angstrom": [[-1.583, 4.746, 5.676], [-1.583, 7.911, 5.676], [1.582, 1.582, 5.676], [1.582, 4.746, 5.676], [1.582, 7.911, 5.676], [1.582, 11.076, 5.676], [4.746, 4.746, 5.676], [4.746, 7.911, 5.676], [-3.165, 6.328, 5.5], [-3.165, 9.492, 5.5], [-0.001, 3.163, 5.5], [-0.001, 6.328, 5.5], [-0.001, 9.492, 5.5], [-0.001, 12.657, 5.5], [3.164, 6.328, 5.5], [3.164, 9.492, 5.5], [-3.164, 3.164, 7.774], [-3.164, 6.329, 7.774], [0.0, 0.0, 7.774], [0.0, 3.164, 7.774], [-0.0, 6.329, 7.774], [0.0, 9.494, 7.774], [3.164, 3.164, 7.774], [3.164, 6.329, 7.774], [-1.582, 4.747, 7.774], [-1.582, 7.911, 7.774], [1.582, 1.582, 7.774], [1.582, 4.747, 7.774], [1.582, 7.911, 7.774], [-4.747, 4.747, 7.774], [4.747, 4.747, 7.774], [-1.582, 1.582, 7.774], [-1.571, 4.748, 9.982], [-1.581, 7.91, 9.97], [1.582, 1.592, 9.985], [1.586, 4.752, 9.986], [1.585, 7.896, 9.984], [-4.752, 4.743, 10.028], [4.733, 4.751, 9.984], [-1.589, 1.575, 9.972], [-3.168, 6.324, 10.031], [3.162, 3.161, 10.035], [-0.001, 3.162, 10.029], [-0.002, 6.325, 10.039], [-0.002, 9.489, 10.027], [0.002, -0.002, 10.032], [3.164, 6.326, 10.045], [-3.164, 3.164, 10.03], [-3.147, 3.148, 12.1], [-3.154, 6.34, 12.094], [-6.343, 6.345, 12.101], [0.001, 3.167, 12.11], [0.001, 6.326, 12.13], [-0.026, 9.471, 12.099], [-3.17, 9.496, 12.122], [3.162, 6.326, 12.148], [-1.566, 4.741, 12.358], [-1.587, 7.907, 12.341], [-4.751, 7.928, 12.369], [1.58, 4.745, 12.301], [1.578, 7.891, 12.33], [1.569, 11.056, 12.52], [-1.602, 11.07, 12.337], [4.748, 7.911, 12.344], [-0.657, 17.236, 15.167], [1.469, 15.106, 15.159], [-2.744, 19.348, 15.272], [-2.755, 15.119, 15.246], [-0.648, 13.012, 15.255], [-4.837, 17.269, 14.696], [1.469, 19.347, 15.194], [3.587, 17.233, 15.189], [-0.638, 21.452, 15.232], [1.468, 17.234, 15.21], [3.574, 15.133, 15.135], [-0.632, 19.34, 15.127], [-0.636, 15.131, 15.147], [1.468, 12.994, 15.196], [-2.775, 17.234, 15.193], [-2.76, 13.007, 15.107], [-0.615, 10.903, 15.194], [-4.862, 15.153, 15.197], [-0.628, 19.334, 17.274], [1.465, 17.229, 17.27], [3.566, 15.138, 17.273], [-2.782, 17.231, 17.275], [-0.63, 15.137, 17.272], [1.466, 12.987, 17.277], [-4.863, 15.159, 17.27], [-2.764, 13.005, 17.272], [-0.608, 10.902, 17.271], [-0.647, 17.234, 17.235], [1.469, 15.118, 17.234], [-2.749, 19.344, 17.267], [-2.75, 15.122, 17.256], [-0.643, 13.014, 17.259], [-4.858, 17.236, 17.276], [1.47, 19.348, 17.241], [3.585, 17.234, 17.239], [-0.641, 21.452, 17.252], [-0.64, 17.235, 19.397], [1.47, 15.125, 19.397], [-2.749, 19.345, 19.397], [-2.749, 15.125, 19.397], [-0.64, 13.016, 19.397], [-4.859, 17.235, 19.397], [1.47, 19.345, 19.397], [3.58, 17.235, 19.397], [-0.64, 21.454, 19.397], [1.47, 17.235, 19.397], [3.58, 15.125, 19.397], [-0.64, 19.345, 19.397], [-0.64, 15.125, 19.397], [1.47, 13.016, 19.397], [-2.749, 17.235, 19.397], [-2.749, 13.016, 19.397], [-0.64, 10.906, 19.397], [-4.859, 15.125, 19.397], [-0.64, 19.345, 21.51], [1.47, 17.235, 21.51], [3.58, 15.125, 21.51], [-2.749, 17.235, 21.51], [-0.64, 15.125, 21.51], [1.47, 13.016, 21.51], [-4.859, 15.125, 21.51], [-2.749, 13.016, 21.51], [-0.64, 10.906, 21.51], [-0.64, 17.235, 21.51], [1.47, 15.125, 21.51], [-2.749, 19.345, 21.51], [-2.749, 15.125, 21.51], [-0.64, 13.016, 21.51], [-4.859, 17.235, 21.51], [1.47, 19.345, 21.51], [3.58, 17.235, 21.51], [-0.64, 21.454, 21.51]]}, "structure_relaxed_by_DFT": {"cell_angstrom": [[6.329, 6.329, 0.0], [-6.329, 6.329, 0.0], [0.0, 0.0, 27.01]], "elements": ["Nb", "Nb", "Nb", "Nb", "Nb", "Nb", "Nb", "Nb", "C", "C", "C", "C", "C", "C", "C", "C", "Nb", "Nb", "Nb", "Nb", "Nb", "Nb", "Nb", "Nb", "C", "C", "C", "C", "C", "C", "C", "C", "Nb", "Nb", "Nb", "Nb", "Nb", "Nb", "Nb", "Nb", "C", "C", "C", "C", "C", "C", "C", "C", "Nb", "Nb", "Nb", "Nb", "Nb", "Nb", "Nb", "Nb", "C", "C", "C", "C", "C", "C", "C", "C", "Ti", "Ti", "Ti", "Ti", "Ti", "Ti", "Ti", "Ti", "Ti", "N", "N", "N", "N", "N", "N", "N", "N", "N", "Ti", "Ti", "Ti", "Ti", "Ti", "Ti", "Ti", "Ti", "Ti", "N", "N", "N", "N", "N", "N", "N", "N", "N", "Ti", "Ti", "Ti", "Ti", "Ti", "Ti", "Ti", "Ti", "Ti", "N", "N", "N", "N", "N", "N", "N", "N", "N", "Ti", "Ti", "Ti", "Ti", "Ti", "Ti", "Ti", "Ti", "Ti", "N", "N", "N", "N", "N", "N", "N", "N", "N"], "positions_angstrom": [[-1.583, 4.746, 5.676], [-1.583, 7.911, 5.676], [1.582, 1.582, 5.676], [1.582, 4.746, 5.676], [1.582, 7.911, 5.676], [1.582, 11.076, 5.676], [4.746, 4.746, 5.676], [4.746, 7.911, 5.676], [-3.165, 6.328, 5.5], [-3.165, 9.492, 5.5], [-0.001, 3.163, 5.5], [-0.001, 6.328, 5.5], [-0.001, 9.492, 5.5], [-0.001, 12.657, 5.5], [3.164, 6.328, 5.5], [3.164, 9.492, 5.5], [-3.164, 3.164, 7.774], [-3.164, 6.329, 7.774], [0.0, 0.0, 7.774], [0.0, 3.164, 7.774], [0.0, 6.329, 7.774], [0.0, 9.494, 7.774], [3.164, 3.164, 7.774], [3.164, 6.329, 7.774], [-1.582, 4.747, 7.774], [-1.582, 7.911, 7.774], [1.582, 1.582, 7.774], [1.582, 4.747, 7.774], [1.582, 7.911, 7.774], [-4.747, 4.747, 7.774], [4.747, 4.747, 7.774], [-1.582, 1.582, 7.774], [-1.584, 4.774, 9.952], [-1.595, 7.89, 9.946], [1.604, 1.577, 9.95], [1.611, 4.779, 10.019], [1.61, 7.858, 9.972], [-4.729, 4.764, 9.935], [4.696, 4.778, 9.968], [-1.616, 1.546, 9.95], [-3.162, 6.332, 10.021], [3.162, 3.169, 10.055], [0.004, 3.169, 10.041], [0.005, 6.325, 10.06], [-0.003, 9.49, 10.012], [-0.006, -0.001, 10.018], [3.162, 6.327, 10.073], [-3.163, 3.157, 10.016], [-3.16, 3.175, 12.076], [-3.177, 6.32, 12.085], [-6.314, 6.33, 12.078], [-0.01, 3.153, 12.132], [-0.02, 6.337, 12.204], [-0.005, 9.49, 12.06], [-3.156, 9.475, 12.182], [3.187, 6.347, 12.277], [-1.555, 4.738, 12.299], [-1.575, 7.918, 12.27], [-4.753, 7.94, 12.311], [1.583, 4.747, 12.216], [1.579, 7.891, 12.261], [1.573, 11.062, 12.419], [-1.603, 11.069, 12.268], [4.747, 7.914, 12.262], [-0.644, 17.261, 14.858], [1.489, 15.122, 14.842], [-2.702, 19.392, 14.974], [-2.722, 15.114, 14.948], [-0.66, 13.05, 14.956], [-4.825, 17.284, 14.577], [1.485, 19.374, 14.899], [3.605, 17.258, 14.893], [-0.642, 21.454, 14.935], [1.482, 17.25, 15.003], [3.588, 15.163, 14.867], [-0.604, 19.357, 14.85], [-0.618, 15.154, 14.895], [1.486, 13.03, 14.962], [-2.742, 17.257, 14.961], [-2.755, 13.019, 14.806], [-0.61, 10.928, 14.965], [-4.844, 15.162, 14.969], [-0.606, 19.353, 17.007], [1.479, 17.246, 16.992], [3.581, 15.164, 17.007], [-2.761, 17.251, 16.993], [-0.607, 15.163, 17.005], [1.482, 13.012, 16.993], [-4.846, 15.18, 16.993], [-2.749, 13.024, 17.001], [-0.591, 10.922, 16.993], [-0.631, 17.256, 16.972], [1.486, 15.139, 16.97], [-2.733, 19.366, 17.005], [-2.734, 15.145, 16.996], [-0.626, 13.037, 16.999], [-4.842, 17.259, 16.994], [1.486, 19.369, 16.979], [3.599, 17.256, 16.978], [-0.625, 21.475, 16.992], [-0.624, 17.256, 19.127], [1.485, 15.146, 19.127], [-2.734, 19.365, 19.127], [-2.734, 15.146, 19.127], [-0.624, 13.036, 19.127], [-4.844, 17.256, 19.127], [1.485, 19.365, 19.127], [3.595, 17.256, 19.127], [-0.624, 21.475, 19.127], [1.485, 17.256, 19.127], [3.595, 15.146, 19.127], [-0.624, 19.365, 19.127], [-0.624, 15.146, 19.127], [1.485, 13.036, 19.127], [-2.734, 17.256, 19.127], [-2.734, 13.036, 19.127], [-0.624, 10.926, 19.127], [-4.844, 15.146, 19.127], [-0.624, 19.365, 21.239], [1.485, 17.256, 21.239], [3.595, 15.146, 21.239], [-2.734, 17.256, 21.239], [-0.624, 15.146, 21.239], [1.485, 13.036, 21.239], [-4.844, 15.146, 21.239], [-2.734, 13.036, 21.239], [-0.624, 10.926, 21.239], [-0.624, 17.256, 21.239], [1.485, 15.146, 21.239], [-2.734, 19.365, 21.239], [-2.734, 15.146, 21.239], [-0.624, 13.036, 21.239], [-4.844, 17.256, 21.239], [1.485, 19.365, 21.239], [3.595, 17.256, 21.239], [-0.624, 21.475, 21.239]]}, "run_times": ["search of a film's placings with PET-MAD (136 atoms): 75 s on 16 vCPUs (AMD EPYC).", "r²SCAN+rVV10 relaxation of a slab, 5 runs (64 to 136 atoms): 37 to 421 s each on 16 vCPUs (AMD EPYC)."]}